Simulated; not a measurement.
{"formula": "Na3Ag3As2", "space_group": "R-3m", "property": "refractive index and optical absorption", "method": {"name": "r²SCAN by independent particles, moved to HSE06's gap, without excitons, local fields, phonons or spin–orbit coupling", "program": "dft", "known_error": "In our tests on 54 crystals with direct gaps over 1.2 eV, it missed the refractive index measured below the gap by 3% on average, while Abbe numbers were about a quarter too high, and absorption near the edge was often only half the measured."}, "notes": ["The onsets share the error of HSE06's gap. In our tests on 80 compounds of Cu or Ag, HSE06 missed the measured gap by 0.35 eV on average, and was usually too narrow.", "Coordinates of k are in the reciprocal axes of the conventional cell."], "caution": "Some of these results are doubtful; see the notes after them.", "structure": {"cell": {"a": 5.608, "c": 20.436}, "sites": [["Na", "3a", 0, 0, 0], ["Na", "6c", 0, 0, 0.4077], ["Ag", "9d", 0.5, 0, 0.5], ["As", "6c", 0, 0, 0.264]], "relaxed_in": "r²SCAN", "starting_structure": "a calculated one, made by putting other elements into a structure from the Materials Project or the Crystallography Open Database and relaxing it with the learned potential PET-OMat"}, "values": {"refractive_index_at_long_wavelengths": 3.45, "electronic_permittivity": 11.9, "refractive_index_at_589_nm": 4.37, "refractive_index_at_589_nm_by_polarisation": {"across c": 4.67, "along c": 3.99}, "birefringence_at_long_wavelengths": 0.42, "birefringence_at_589_nm": 0.681, "abbe_number": null, "onset_of_direct_absorption_at_1_per_μm_eV": 0.99, "onset_above_band_gap_eV": 0.26, "onset_of_direct_absorption_at_10_per_μm_eV": 1.58, "direct_absorption_at_589_nm_per_μm": 43, "efficiency_of_an_ideal_solar_cell_0.5_μm_thick_by_direct_absorption_percent": 20.1}, "ground_state": {"method": "r²SCAN", "program": "dft", "energy_above_hull_meV_per_atom": 16, "magnetic_order": "none"}, "notes_on_the_results": {"notes": ["Every transition is moved up by 0.20 eV, which makes the least direct gap 0.99 eV, as in HSE06. The band gap in HSE06 is 0.73 eV, and without phonons nothing is absorbed between the two.", "The transition across r²SCAN's least direct gap, at a point near k = (0.01, 0, 0.96), is allowed: its Kane energy 2|p|²/m is 4.49 eV, as a mean over polarisations (6.7 across c and 0.00 along c). That is summed over the 2 transitions within about 0.03 eV of the lowest.", "Some polarisation reaches 1 per μm at 0.99 eV, and at 1.37 eV all of them do, a spread of 0.38 eV. By axis, it is first reached at 0.99 eV across c and 1.37 eV along c.", "Up to 8 eV, the mean ε₂, smoothed by 0.1 eV, has peaks of 14 at 2.1 eV and 17 at 3.0 eV.", "Light of 589 nm lies above the direct gap, so the index there is the real part of a complex one, which we haven't tested and which can change fast with the wavelength. The mean index doesn't rise from 656 nm to 486, where it is 4.06 and 3.53, so it has no Abbe number.", "Sunlight (AM1.5G) offers 58.9 mA/cm² above the band gap of 0.73 eV, of which a film 500 nm thick on a mirror, with no reflection at its front, absorbs 48.8 by direct transitions. With only the radiative loss of a perfect absorber with that gap, a film's efficiency would be 20.1%.", "Spin–orbit coupling, which is left out, narrows the band gap by 0.08 eV, and may move the onsets by as much.", "The remaining notes are on the crystal's structure and ground state.", "At its size, the gap in r²SCAN is typically 20 to 40% too narrow, by our tests, and can be under half the real one."]}, "run_times": {"this_property": ["HSE06 single point with band energies (8 atoms, 108 k-points, bands at 3 k-points): 20 s on 16 vCPUs (AMD EPYC).", "r²SCAN single point with independent-particle optics (8 atoms, 196 k-points, 92 bands, k·p interpolation between the k-points): 46 s on 4 vCPUs (Intel Xeon).", "r²SCAN single point with independent-particle optics (8 atoms, 196 k-points, 1 k-point for the optics, 13 empty bands): 16 s on 4 vCPUs (Intel Xeon).", "Together these used 9.5 vCPU-minutes."]}}